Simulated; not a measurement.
{"formula": "Pb4Te3I2", "space_group": "C2/m", "property": "electric field gradients and quadrupole couplings", "method": {"name": "r²SCAN+rVV10", "program": "dft", "known_error": "In our tests on 74 crystals, 83 quadrupole couplings of various elements lay typically 10% from the measured ones, and within 25% four times in five, though small ones can be far off."}, "notes": ["The gradients are for atoms at rest. Vzz is the tensor's principal value of largest size. A coupling is the size of eQVzz/h, for the isotope's tabulated quadrupole moment Q (Stone, IAEA, INDC(NDS)-0833, 2021). A site's number counts its element's sites in the structure's order.", "Spin–orbit coupling is left out, which can move the gradients at and beside Pb, Te and I. In our tests it moved some heavy elements' by next to nothing, and Bi's in Bi₂Se₃ by over half.", "We haven't compared a gradient at Pb1 and Pb2 with measurement, so the known error doesn't cover it.", "The remaining notes are on the crystal's structure and ground state.", "Without spin–orbit coupling, the gap in r²SCAN+rVV10 of a compound of Pb, Bi or Po can be far wider than the real one, as it is in PbTe and Bi₂Te₃.", "With spin–orbit coupling a gap in r²SCAN+rVV10 is usually too narrow, so it needn't be nearer the real one than the gap without."], "values": {"sites": {"Pb1": {"Vzz_1e21_V_per_m2": 4.08, "asymmetry": 0.58}, "Pb2": {"Vzz_1e21_V_per_m2": -7.56, "asymmetry": 0.02}, "Te1": {"Vzz_1e21_V_per_m2": 5.6, "asymmetry": 0.47}, "Te2": {"Vzz_1e21_V_per_m2": -8.06, "asymmetry": 0.24}, "I": {"Vzz_1e21_V_per_m2": 10.5, "asymmetry": 0.33, "Vzz_axis": "towards a neighbouring Pb", "isotope": "127I", "quadrupole_coupling_size_MHz": 174, "highest_NQR_line_MHz": 51.3}}}, "structure": {"cell": {"a": 15.173, "b": 4.582, "c": 11.147, "beta": 118.81}, "sites": [["Pb", "4i", 0.198, 0, 0.2928], ["Pb", "4i", 0.3879, 0, 0.0853], ["Te", "2a", 0, 0, 0], ["Te", "4i", 0.2007, 0, 0.7969], ["I", "4i", 0.4023, 0, 0.5929]], "relaxed_in": "r²SCAN+rVV10", "starting_structure": "a calculated one from the Alexandria database"}, "ground_state": {"method": "r²SCAN+rVV10", "program": "dft", "energy_above_hull_meV_per_atom": 21, "magnetic_order": "none"}, "notes_on_the_results": {"notes": ["By Löwdin's projections, I's p orbital along the axis of Vzz holds 1.70 electrons, and the two across it 1.79 each on average. These counts move charge from anions to cations, so they compare only between sites with like neighbours, and to about 0.03 electron. In our tests an imbalance of under 0.2 electron followed the gradient poorly."]}, "run_times": {"this_property": ["r²SCAN+rVV10 single point with electric field gradients (9 atoms, 108 k-points): 60 s on 4 vCPUs (Intel Xeon).", "r²SCAN+rVV10 single point (9 atoms, 108 k-points): 74 s on 4 vCPUs (Intel Xeon).", "Together these used 8.9 vCPU-minutes."]}}